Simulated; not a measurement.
{"formula": "Ca3Al2As4", "space_group": "C2/c", "property": "Seebeck coefficient against doping and temperature", "of": {"carriers": "electrons"}, "method": {"name": "Boltzmann equation at a constant relaxation time, on r²SCAN's bands with spin–orbit coupling", "program": "The DFT code and BoltzTraP2 26.3.1", "known_error": "In our only tests with gaps over 1 eV in r²SCAN, on three oxides and TiCoSb, whose gaps reach 2.2 eV, it fell short of all 14 measured coefficients, typically by a third."}, "notes": ["BoltzTraP2 interpolated the bands from 203 k-points that symmetry leaves distinct, and misses further points near the edges by about 4 meV.", "Each mass is that of one parabolic band with as many electrons and the same conductivity or Seebeck coefficient.", "The values without an axis are for grains of all orientations side by side. In so low a symmetry the axes are the conductivity's principal ones, which are found anew at each doping and temperature.", "While one sign of carrier conducts, the coefficient depends on how the relaxation time changes with energy, and not on its length. The second set of values has scattering in proportion to the density of states, which in doped crystals missed measurements by more, nearly always falling short, and sometimes had the wrong sign.", "Doping only moves the Fermi level in the static crystal's bands, which is crude at 10²¹ per cm³. Phonon drag and polarons are left out, and whether the crystal can be so doped or so heated isn't calculated.", "The remaining notes are on the crystal's structure and ground state.", "The gap in r²SCAN is typically 20 to 30% too narrow, by our tests."], "caution": "Some of these results are doubtful; see the notes after them.", "structure": {"cell": {"a": 12.982, "b": 10.108, "c": 6.636, "beta": 90.79}, "sites": [["Ca", "4e", 0, 0.0988, 0.25], ["Ca", "8f", 0.1214, 0.372, 0.9758], ["Al", "8f", 0.2038, 0.1241, 0.5891], ["As", "8f", 0.1115, 0.3294, 0.4763], ["As", "8f", 0.1544, 0.088, 0.9381]], "relaxed_in": "r²SCAN", "starting_structure": "a calculated one from the Materials Project"}, "values": {"net_doping_per_cm3": [1e+18, 1e+19, 1e+20, 1e+21], "seebeck_coefficient_microvolt_per_K": {"300 K": [-523, -326, -142, -74], "600 K": [-633, -436, -249, -115], "900 K": [-705, -508, -314, -146]}, "seebeck_coefficient_with_scattering_by_density_of_states_microvolt_per_K": {"300 K": [-493, -295, -102, 5], "600 K": [-556, -358, -163, -19], "900 K": [-607, -412, -217, -55]}, "seebeck_coefficient_by_axis_microvolt_per_K": {"best conducting": {"300 K": [-509, -312, -128, -71], "600 K": [-606, -409, -221, -110], "900 K": [-678, -482, -290, -144]}, "second": {"300 K": [-531, -334, -152, -80], "600 K": [-654, -456, -269, -121], "900 K": [-728, -530, -335, -148]}, "third": {"300 K": [-553, -354, -162, -71], "600 K": [-662, -464, -273, -116], "900 K": [-720, -522, -327, -145]}}, "conductivity_over_relaxation_time_1e18_per_ohm_m_s": {"300 K": [0.03, 0.3, 3.1, 28], "600 K": [0.029, 0.29, 2.9, 25], "900 K": [0.026, 0.26, 2.5, 21]}, "conductivity_over_relaxation_time_by_axis_1e18_per_ohm_m_s": {"best conducting": {"300 K": [0.05, 0.5, 4.7, 30], "600 K": [0.042, 0.41, 3.9, 27], "900 K": [0.032, 0.32, 3.0, 23]}, "second": {"300 K": [0.021, 0.22, 2.3, 28], "600 K": [0.024, 0.24, 2.4, 24], "900 K": [0.023, 0.23, 2.3, 20]}, "third": {"300 K": [0.019, 0.19, 2.3, 26], "600 K": [0.023, 0.23, 2.4, 23], "900 K": [0.022, 0.22, 2.2, 20]}}, "undoped_seebeck_coefficient_microvolt_per_K": {"900 K": 296}, "undoped_seebeck_coefficient_with_scattering_by_density_of_states_microvolt_per_K": {"900 K": 706}, "undoped_seebeck_coefficient_by_axis_microvolt_per_K": {"best conducting": {"900 K": 450}, "second": {"900 K": 187}, "third": {"900 K": 15}}, "undoped_conductivity_over_relaxation_time_1e18_per_ohm_m_s": {"900 K": 0.00097}, "undoped_conductivity_over_relaxation_time_by_axis_1e18_per_ohm_m_s": {"best conducting": {"900 K": 0.0016}, "second": {"900 K": 0.00072}, "third": {"900 K": 0.00059}}, "undoped_carriers_of_each_sign_per_cm3": {"900 K": 1.2e+16}, "fermi_level_above_the_conduction_band_bottom_eV": {"300 K": [-0.1, -0.04, 0.05, 0.22], "600 K": [-0.25, -0.13, 0.0, 0.19], "900 K": [-0.43, -0.25, -0.07, 0.16]}, "conductivity_mass_in_electron_masses": {"300 K": [0.94, 0.94, 0.91, 1.0], "600 K": [0.96, 0.96, 0.97, 1.1], "900 K": [1.1, 1.1, 1.1, 1.3]}, "seebeck_mass_in_electron_masses": {"300 K": [1.3, 1.3, 1.2, 2.6], "600 K": [1.5, 1.5, 1.6, 2.1], "900 K": [1.7, 1.7, 1.8, 2.0]}, "highest_power_factor_over_relaxation_time_1e10_W_per_m_K2_s": {"300 K": 15, "600 K": 33, "900 K": 45}, "doping_at_that_power_factor_per_cm3": {"300 K": 1e+21, "600 K": 9e+20, "900 K": 8e+20}, "seebeck_coefficient_at_that_power_factor_microvolt_per_K": {"300 K": -74, "600 K": -121, "900 K": -159}, "with_a_coefficient_of_at_least_100_microvolt_per_K": {"highest_power_factor_over_relaxation_time_1e10_W_per_m_K2_s": {"300 K": 6.9}, "doping_at_that_power_factor_per_cm3": {"300 K": 2e+20}, "seebeck_coefficient_at_that_power_factor_microvolt_per_K": {"300 K": -101}}, "gap_of_these_bands_eV": 1.42}, "ground_state": {"method": "r²SCAN", "program": "dft", "energy_above_hull_meV_per_atom": 0, "magnetic_order": "none"}, "notes_on_the_results": {"notes": ["The bands have a gap of 1.42 eV, against a gap of 1.44 eV without spin–orbit coupling.", "Within 0.3 eV of their bottom, the conduction bands have minima at Γ (one valley), at Γ (one valley, 0.12 eV higher), at a point near k = (0.33, 0, −0.02) (2 valleys, 0.18 eV higher) and at the zone-boundary point k = (0.5, 0.5, −0.5) (2 valleys, 0.20 eV higher). Here k is in the reciprocal axes of the conventional cell. Valleys with a barrier of under 15 meV between them count as one.", "The undoped values hang on the gap, and the coefficient above all on the assumption that electrons and holes have the same relaxation time. At 900 K they hold only for a perfect crystal, since a real one's defects can outnumber so few carriers. At 300 and 600 K the gap is too wide for the sums to give them.", "The highest power factor is sought among the dopings of 10¹⁷ to 10²¹ per cm³ that give the coefficient the carriers' own sign, and leave the Fermi level within 0.5 eV of the gap. At 300 K it is still rising at one of those limits. At 300 K its coefficient is under 100 μV/K in size, so the carriers' own conduction of heat would leave a poor thermoelectric."]}, "run_times": {"this_property": ["r²SCAN+SOC single point with band energies, 3 runs (18 atoms, 24 k-points): from 45 s (bands at 30 k-points) to 2.1 min (bands at 117 k-points) on 16 vCPUs (AMD EPYC), summing to 4.3 min.", "BoltzTraP2, band interpolation and Boltzmann transport (18 atoms, 12 bands, 203 irreducible k-points): 3 s on 4 vCPUs (Intel Xeon).", "BoltzTraP2, band interpolation and search for valleys (18 atoms, 12 bands, 203 irreducible k-points): 2 s on 4 vCPUs (Intel Xeon).", "Together these used 69 vCPU-minutes."]}}